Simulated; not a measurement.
{"formula": "C14H10N4O6S", "space_group": "P-1", "property": "refractive index and optical absorption", "method": {"name": "r²SCAN+rVV10 by independent particles, moved to HSE06's gap, without excitons, local fields, phonons or spin–orbit coupling", "program": "dft", "known_error": "In our tests on three crystals of molecules or rare-gas atoms the refractive index was 6 to 9% too high, partly because their relaxed cells are denser than the measured ones."}, "notes": ["Local fields, which are strong in a molecule or a molecular ion, would lower the index most along its bonds, and can halve the birefringence, though they hardly changed a carbonate's.", "The onsets rest on HSE06's gap, which is too narrow in such crystals, and leave out excitons, which lower a real edge and so take back much of that error, or reverse it. In our two tests, that gap lay 0.3 and 0.4 eV above the measured edge of absorption.", "Coordinates of k are in the reciprocal axes of the conventional cell."], "caution": "The crystal's structure or ground state is in some doubt; see the notes after the results.", "structure": {"cell": {"a": 6.897, "b": 9.451, "c": 11.571, "alpha": 72.46, "beta": 83.69, "gamma": 83.03}, "sites": [["C", "2i", 0.0261, 0.1876, 0.4885], ["C", "2i", 0.0882, 0.1919, 0.6867], ["C", "2i", 0.1084, 0.7285, 0.2901], ["C", "2i", 0.167, 0.7511, 0.4965], ["C", "2i", 0.15, 0.1563, 0.5817], ["C", "2i", 0.1822, 0.5792, 0.1291], ["C", "2i", 0.2019, 0.4727, 0.0679], ["C", "2i", 0.2333, 0.7154, 0.3926], ["C", "2i", 0.2186, 0.9618, 0.1432], ["C", "2i", 0.235, 0.7296, 0.0865], ["C", "2i", 0.2751, 0.4831, 0.9481], ["C", "2i", 0.309, 0.8016, 0.9674], ["C", "2i", 0.3436, 0.604, 0.8595], ["C", "2i", 0.3568, 0.7463, 0.8695], ["H", "2i", 0.0969, 1.0262, 0.0917], ["H", "2i", 0.1517, 0.3654, 0.1206], ["H", "2i", 0.2171, 0.9892, 0.228], ["H", "2i", 0.2657, 0.7311, 0.5672], ["H", "2i", 0.2971, 0.1051, 0.5715], ["H", "2i", 0.2754, 0.3822, 0.9215], ["H", "2i", 0.3316, 0.9178, 0.9497], ["H", "2i", 0.3566, 0.9913, 0.0916], ["H", "2i", 0.392, 0.5868, 0.772], ["H", "2i", 0.4135, 0.8267, 0.788], ["O", "2i", -0.0136, 0.1934, 0.2935], ["O", "2i", 0.1771, 0.1893, 0.8727], ["O", "2i", 0.2704, 0.1088, 0.3652], ["O", "2i", 0.3856, 0.0891, 0.7591], ["O", "2i", 0.492, 0.6078, 0.2968], ["O", "2i", 0.4607, 0.3489, 0.5354], ["N", "2i", 0.0982, 0.1611, 0.3768], ["N", "2i", 0.2031, 0.8031, 0.1699], ["N", "2i", 0.2244, 0.1555, 0.777], ["N", "2i", 0.4337, 0.6543, 0.3845], ["S", "2i", 0.0784, 0.5387, 0.2764]], "relaxed_in": "r²SCAN+rVV10", "starting_structure": "a measured one from the Crystallography Open Database"}, "values": {"refractive_index_at_long_wavelengths": 2.06, "electronic_permittivity": 4.26, "refractive_index_at_589_nm": 2.37, "refractive_index_at_589_nm_by_polarisation": {"at 30° from b": 1.9, "at 26° from a": 2.24, "at 17° from c": 2.86}, "birefringence_at_long_wavelengths": 0.66, "birefringence_at_589_nm": 0.957, "abbe_number": null, "onset_of_direct_absorption_at_1_per_μm_eV": 2.45, "onset_above_band_gap_eV": 0.05, "onset_of_direct_absorption_at_10_per_μm_eV": 2.67, "direct_absorption_at_589_nm_per_μm": 0, "efficiency_of_an_ideal_solar_cell_0.5_μm_thick_by_direct_absorption_percent": 13.0}, "ground_state": {"method": "r²SCAN+rVV10", "program": "dft", "energy_above_hull_meV_per_atom": 536, "magnetic_order": "none"}, "notes_on_the_results": {"notes": ["Every transition is moved up by 0.69 eV, which makes the least direct gap 2.44 eV, as in HSE06. The band gap in HSE06 is 2.40 eV, and without phonons nothing is absorbed between the two.", "The transition across r²SCAN+rVV10's least direct gap, at a point near k = (−0.14, 0.5, 0.4), is weak: its Kane energy 2|p|²/m is 0.07 eV, as a mean over polarisations. The first transition at that point whose mean Kane energy is 1 eV or more lies 0.89 eV higher.", "Some polarisation reaches 1 per μm at 2.44 eV, and at 2.59 eV all of them do, a spread of 0.15 eV. The first polarisation lies at 56° from a and the last at 8° from b, 70° apart.", "Up to 9 eV, the mean ε₂, smoothed by 0.1 eV, has peaks of 7.8 at 2.9 eV, 5.5 at 3.4 eV, 3.5 at 4.9 eV and 1.9 at 6.4 eV.", "The mean index rises by 0.6554 from 656 to 486 nm, for an Abbe number of 2.1, which doesn't count, since the crystal absorbs at or near those wavelengths.", "Sunlight (AM1.5G) offers 7.6 mA/cm² above the band gap of 2.40 eV, of which a film 500 nm thick on a mirror, with no reflection at its front, absorbs 6.7. With only the radiative loss of a perfect absorber with that gap, a film's efficiency would be 13.0%.", "The remaining notes are on the crystal's structure and ground state.", "Its volume ends 6% smaller than in the measured structure from which it began. The calculation leaves out thermal and zero-point expansion.", "In our tests on crystals of molecules, so narrow a gap in r²SCAN+rVV10 was typically 25 to 40% narrower than HSE06's, which may itself be too narrow."]}, "run_times": {"this_property": ["HSE06 single point with band energies (70 atoms, 12 k-points, bands at 8 k-points): 51 s on 32 vCPUs (Intel Xeon).", "r²SCAN+rVV10 single point with independent-particle optics (70 atoms, 24 k-points, 299 bands, k·p interpolation between the k-points): 61 s on 16 vCPUs (Intel Xeon).", "r²SCAN+rVV10 single point with independent-particle optics (70 atoms, 24 k-points, 1 k-point for the optics, 91 empty bands): 50 s on 16 vCPUs (Intel Xeon).", "Together these used 57 vCPU-minutes."]}}